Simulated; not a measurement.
{"formula": "GeSi3", "space_group": "P-4m2", "property": "Seebeck coefficient against doping and temperature", "of": {"carriers": "holes"}, "method": {"name": "Boltzmann equation at a constant relaxation time, on r²SCAN's bands with spin–orbit coupling", "program": "The DFT code and BoltzTraP2 26.3.1", "known_error": "In our tests on 18 doped crystals with gaps under 1 eV in r²SCAN, it missed 76 measured coefficients by 24 μV/K in the median, and nine in ten by under 100."}, "notes": ["BoltzTraP2 interpolated the bands from 407 k-points that symmetry leaves distinct, and misses further points near the edges by about 1 meV.", "Each mass is that of one parabolic band with as many holes and the same conductivity or Seebeck coefficient. Those are of the holes alone, and count the undoped crystal's own among them.", "The values without an axis are for grains of all orientations side by side.", "While one sign of carrier conducts, the coefficient depends on how the relaxation time changes with energy, and not on its length. The second set of values has scattering in proportion to the density of states, which in doped crystals missed measurements by more, nearly always falling short, and sometimes had the wrong sign.", "Doping only moves the Fermi level in the static crystal's bands, which is crude at 10²¹ per cm³. Phonon drag and polarons are left out, and whether the crystal can be so doped or so heated isn't calculated."], "caution": "Some of these results are doubtful; see the notes after them.", "structure": {"cell": {"a": 3.885, "c": 5.493}, "sites": [["Ge", "1a", 0, 0, 0], ["Si", "1c", 0.5, 0.5, 0.5], ["Si", "2g", 0, 0.5, 0.2549]], "relaxed_in": "r²SCAN", "starting_structure": "an ordered model of a disordered alloy, made by putting other elements into a structure from the Materials Project or the Crystallography Open Database and relaxing it with the learned potential PET-OMat"}, "values": {"net_doping_per_cm3": [1e+18, 1e+19, 1e+20, 1e+21], "seebeck_coefficient_microvolt_per_K": {"300 K": [459, 271, 122, 32], "600 K": [540, 382, 200, 63], "900 K": [168, 398, 251, 92]}, "seebeck_coefficient_with_scattering_by_density_of_states_microvolt_per_K": {"300 K": [340, 171, 70, 17], "600 K": [412, 291, 136, 36], "900 K": [9, 295, 185, 54]}, "seebeck_coefficient_by_axis_microvolt_per_K": {"a": {"300 K": [458, 270, 120, 32], "600 K": [548, 381, 199, 63], "900 K": [211, 404, 250, 92]}, "c": {"300 K": [461, 274, 124, 33], "600 K": [524, 385, 203, 64], "900 K": [96, 387, 253, 93]}}, "conductivity_over_relaxation_time_1e18_per_ohm_m_s": {"300 K": [0.082, 0.81, 8.1, 78], "600 K": [0.086, 0.81, 8.0, 77], "900 K": [0.34, 0.87, 8.0, 75]}, "conductivity_over_relaxation_time_by_axis_1e18_per_ohm_m_s": {"a": {"300 K": [0.084, 0.83, 8.2, 78], "600 K": [0.086, 0.82, 8.1, 77], "900 K": [0.32, 0.87, 8.0, 75]}, "c": {"300 K": [0.077, 0.77, 7.8, 78], "600 K": [0.084, 0.78, 7.9, 77], "900 K": [0.38, 0.87, 7.9, 76]}}, "undoped_seebeck_coefficient_microvolt_per_K": {"300 K": 69, "600 K": 91, "900 K": 72}, "undoped_seebeck_coefficient_with_scattering_by_density_of_states_microvolt_per_K": {"300 K": -272, "600 K": -148, "900 K": -67}, "undoped_seebeck_coefficient_by_axis_microvolt_per_K": {"a": {"300 K": 280, "600 K": 190, "900 K": 119}, "c": {"300 K": -218, "600 K": -54, "900 K": -2}}, "undoped_conductivity_over_relaxation_time_1e18_per_ohm_m_s": {"300 K": 4.8e-05, "600 K": 0.027, "900 K": 0.33}, "undoped_conductivity_over_relaxation_time_by_axis_1e18_per_ohm_m_s": {"a": {"300 K": 4.1e-05, "600 K": 0.024, "900 K": 0.3}, "c": {"300 K": 6.1e-05, "600 K": 0.033, "900 K": 0.38}}, "undoped_carriers_of_each_sign_per_cm3": {"300 K": 300000000000000.0, "600 K": 1.8e+17, "900 K": 2.3e+18}, "fermi_level_below_the_valence_band_top_eV": {"300 K": [-0.05, 0.01, 0.11, 0.37], "600 K": [-0.19, -0.07, 0.08, 0.36], "900 K": [-0.26, -0.16, 0.03, 0.35]}, "conductivity_mass_in_electron_masses": {"300 K": [0.34, 0.35, 0.35, 0.36], "600 K": [0.35, 0.35, 0.35, 0.37], "900 K": [0.35, 0.35, 0.35, 0.37]}, "seebeck_mass_in_electron_masses": {"300 K": [0.76, 0.81, 0.99, 1.1], "600 K": [0.97, 0.98, 1.0, 1.1], "900 K": [1.0, 1.0, 1.1, 1.1]}, "highest_power_factor_over_relaxation_time_1e10_W_per_m_K2_s": {"300 K": 13, "600 K": 39, "900 K": 70}, "doping_at_that_power_factor_per_cm3": {"300 K": 2e+20, "600 K": 3e+20, "900 K": 5e+20}, "seebeck_coefficient_at_that_power_factor_microvolt_per_K": {"300 K": 85, "600 K": 122, "900 K": 136}, "with_a_coefficient_of_at_least_100_microvolt_per_K": {"highest_power_factor_over_relaxation_time_1e10_W_per_m_K2_s": {"300 K": 12}, "doping_at_that_power_factor_per_cm3": {"300 K": 2e+20}, "seebeck_coefficient_at_that_power_factor_microvolt_per_K": {"300 K": 101}}, "gap_of_these_bands_eV": 0.52}, "ground_state": {"method": "r²SCAN", "program": "dft", "energy_above_hull_meV_per_atom": 8, "magnetic_order": "none"}, "notes_on_the_results": {"notes": ["The undoped crystal's own electrons and holes change the coefficient by 10 μV/K or more up to 10¹⁸ per cm³ at 600 K and up to 10¹⁹ at 900 K, and the second set's often at heavier doping and lower temperature too. Those values hang on the gap, and on giving electrons and holes the same relaxation time. r²SCAN usually makes a gap too narrow. HSE06 gives these bands a gap of 0.89 eV.", "The bands have a gap of 0.52 eV, against a gap of 0.55 eV without spin–orbit coupling.", "Within 0.3 eV of their top, the valence bands have maxima at Γ (one valley), at Γ (one valley, 0.03 eV lower) and at Γ (one valley, 0.13 eV lower).", "The undoped values hang on the gap, and the coefficient above all on the assumption that electrons and holes have the same relaxation time. At 300, 600 and 900 K the two sets disagree even in its sign, so the bands alone don't settle it. At 300 K they hold only for a perfect crystal, since a real one's defects can outnumber so few carriers.", "The highest power factor is sought among the dopings of 10¹⁷ to 10²¹ per cm³ that give the coefficient the carriers' own sign, and leave the Fermi level within 0.5 eV of the gap. At 300 K its coefficient is under 100 μV/K in size, so the carriers' own conduction of heat would leave a poor thermoelectric.", "The remaining notes are on the crystal's structure and ground state.", "At its size, the gap in r²SCAN is typically 20 to 40% too narrow, by our tests, and can be under half the real one."]}, "run_times": {"this_property": ["r²SCAN+SOC single point with band energies, 2 runs (4 atoms, 216 k-points): 7 s (bands at 60 k-points) and 13 s (bands at 76 k-points) on 4 vCPUs (AMD EPYC).", "r²SCAN+SOC single point with band energies, 2 runs (4 atoms, 216 k-points): 9 s (bands at 164 k-points) and 10 s (bands at 143 k-points) on 16 vCPUs (AMD EPYC).", "BoltzTraP2, band interpolation and Boltzmann transport (4 atoms, 14 bands, 407 irreducible k-points): 30 s on 4 vCPUs (AMD EPYC).", "BoltzTraP2, band interpolation and search for valleys (4 atoms, 14 bands, 407 irreducible k-points): 27 s on 4 vCPUs (AMD EPYC).", "Together these used 10 vCPU-minutes."]}}